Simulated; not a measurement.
{"material": "amorphous Hf₅₃Zr₂₆Al₁₃Ba₈ oxynitride with 28% N", "nominal_atomic_percent": {"Al": 4.95, "Ba": 3.05, "Hf": 20.17, "N": 17.34, "O": 44.59, "Zr": 9.9}, "how_its_cells_were_made": "The learned potential PET-MAD-S 1.6 cooled 6 melts of about 99 atoms (starting temperature 4400 to 4500 K) at 97 to 99 K/ps, with its pressure corrected to DFT's, to 45% of their starting temperature, and then to 300 K in a few ps. VASP, in r²SCAN+rVV10 without spin, then relaxed each glass's atoms and volume at 0 K. Springs kept the hot anions from pairing. So fast a quench leaves more disorder than a real glass has, and the composition may really crystallise or unmix.", "cells": 6, "density": {"method": "The volume that VASP's r²SCAN+rVV10 gave after the learned potential's quench.", "known_error": "It was 4% from the measured density (root mean square) in 45 oxide glasses and dense films.", "g_per_cm3": 7.47}, "thermal_conductivity": {"method": "Calculated by the harmonic theory of Allen and Feldman, in r²SCAN+rVV10 without spin, by our plane-wave PAW DFT code. That relaxed each cell's atoms again at its volume, to 0.003 eV/Å, and found its force constants by perturbation theory, at 500 eV and Γ. They were interpolated to 4×4×4 wavevectors, with the long-ranged forces of the Born charges. A mode's diffusivity sums its couplings to the others by the heat flux, and we gave that sum's delta function a Gaussian's standard deviation of 1.1 to 1.2 meV, which is four spacings of the lower half of the modes. The modes have Bose–Einstein statistics, and the structure is frozen at every temperature. Anharmonicity, the long free paths of sound waves, any electrons' heat and a film's interfaces are left out.", "known_error": "It usually reads low, and it failed its check on films. For about 55 bulk oxide glasses at room temperature, it gave a median 0.8 of the measured value, and 0.65 to 1.1 for eight in ten. About a quarter of those were measured as diffusivities, which we multiplied by our own heat capacities. For 19 oxide and nitride films the median was 0.8 too, but that range was 0.5 to 1.6, and it predicted the changes between one laboratory's films no better than assuming none. In–Zn and In–Ga–Zn oxides read 0.45 to 0.75, and no oxide of Hf or Zr could be checked. Other temperatures are nearly unchecked, and the cold values can be much lower still, as Si₃N₄'s was at 100 K.", "numerical_tests": "In tests on three to fourteen oxide cells each, other k-points, a higher cutoff or HSE06 moved the value at 300 K by under 2%. Twice the atoms moved Al₂O₃'s by 2%, and SiO₂'s by −1 ± 8%. VASP's force constants, with our own sum, agreed within 3% in two cells.", "at_300_k_w_per_m_k": 0.762, "its_standard_error_over_the_cells": 0.01, "by_cell_at_300_k_w_per_m_k": {"1": 0.784, "2": 0.725, "3": 0.765, "4": 0.777, "5": 0.783, "6": 0.739}, "thermal_diffusivity_at_300_k_mm2_per_s": 0.327, "by_temperature_w_per_m_k": {"100 K": 0.377, "150 K": 0.518, "200 K": 0.626, "250 K": 0.705, "300 K": 0.762, "400 K": 0.835, "500 K": 0.876, "600 K": 0.9}}, "minimum_thermal_conductivity": {"method": "Cahill and Pohl's formula, for comparison, with the speeds of sound from Voigt's averages of VASP's r²SCAN+rVV10 elastic constants. For those a learned potential proposed how the ions follow a strain.", "known_error": "For about 75 oxides and nitrides, the value at 300 K was a median 1.0 times the measured one, and 0.7 to 1.6 for eight in ten. Such cells' Young's moduli average about a fifth under the measured ones, so the speeds are probably a tenth low.", "longitudinal_and_transverse_speeds_km_per_s": [5.13, 2.69], "at_300_k_w_per_m_k": 0.93, "at_high_temperature_w_per_m_k": 1.0}, "thermodynamics": {"method": "Our harmonic sums over the same r²SCAN+rVV10 modes of our DFT code, at constant volume.", "known_error": "They weren't checked against measurements. They leave out anharmonicity, expansion, the glass transition and the configurational entropy.", "heat_capacity_j_per_g_k": {"100 K": 0.132, "150 K": 0.195, "200 K": 0.246, "250 K": 0.284, "300 K": 0.312, "400 K": 0.348, "500 K": 0.369, "600 K": 0.381}, "vibrational_entropy_at_300_k_j_per_k_and_mole_of_atoms": 20.1, "zero_point_energy_mev_per_atom": 68.7}, "vibrations": {"method": "Our sums over the same harmonic r²SCAN+rVV10 modes and Allen–Feldman diffusivities of our DFT code, with the cells pooled. A participation ratio is 1 where all atoms share a mode's energy equally.", "known_error": "They weren't checked against measurements. In four cells of various glasses, VASP's wavenumbers agreed within about 5 cm⁻¹ (root mean square). So small a cell describes the lowest band poorly, and overstates a localised mode's participation ratio.", "columns": ["per cent of the modes", "their mean diffusivity in mm²/s", "per cent of the conductivity at 300 K", "their mean participation ratio at Γ", "per cent of the infrared intensity at Γ, by the Born charges of every cell"], "by_wavenumber_per_cm": {"0 to 50": [1.8, 0.806, 5.8, 0.14, 0.1], "50 to 100": [8.5, 0.459, 15.6, 0.2, 0.8], "100 to 150": [10.4, 0.372, 15.3, 0.25, 1.8], "150 to 200": [8.6, 0.334, 11.0, 0.31, 2.7], "200 to 250": [7.8, 0.265, 7.7, 0.34, 5.8], "250 to 300": [7.1, 0.26, 6.5, 0.34, 8.1], "300 to 350": [6.5, 0.277, 6.0, 0.33, 10.8], "350 to 400": [6.7, 0.298, 6.3, 0.32, 13.0], "400 to 450": [6.7, 0.302, 5.9, 0.32, 11.6], "450 to 500": [6.8, 0.289, 5.3, 0.29, 11.3], "500 to 550": [6.0, 0.287, 4.3, 0.3, 9.3], "550 to 600": [5.4, 0.276, 3.3, 0.27, 8.0], "600 to 650": [4.0, 0.28, 2.2, 0.26, 4.5], "650 to 700": [3.8, 0.281, 1.9, 0.26, 3.8], "700 to 750": [3.6, 0.256, 1.5, 0.22, 2.9], "750 to 800": [3.1, 0.201, 0.9, 0.15, 2.2], "800 to 850": [2.0, 0.154, 0.4, 0.1, 1.7], "850 to 900": [0.8, 0.072, 0.1, 0.06, 0.9], "900 to 950": [0.2, 0.019, 0.0, 0.03, 0.3], "950 to 1000": [0.1, 0.027, 0.0, 0.02, 0.3]}}, "dielectric_response": {"method": "Perturbation theory in r²SCAN+rVV10 by our DFT code, on a shifted 2×2×2 mesh, with the ions' part from the harmonic modes at Γ. One soft mode can dominate that part in a cell, so these are medians over every cell.", "known_error": "These weren't themselves checked against measurements. In 356 oxide cells both constants were a median 2% above those of a method in VASP, whose static constant erred by about 25% against measured oxides. That one was 1.6 to 1.8 times too high for five of nine films with much La or Zr, and only 0.4 to 0.6 of the four highest measured constants, those of Nb₂O₅, SrTa₂O₆, LaLuO₃ and a bismuth borate.", "electronic_dielectric_constant": 4.94, "static_dielectric_constant": 19.3, "mean_born_charges_e": {"Al": 2.88, "Ba": 2.88, "Hf": 4.75, "N": -3.06, "O": -2.54, "Zr": 4.85}}, "run_times": ["r²SCAN+rVV10 relaxation, perturbation theory with a field and Allen–Feldman sums in our DFT code, 6 runs (97 to 100 atoms): 677 to 1,532 s each on 16 vCPUs (AMD EPYC, Intel Xeon)."]}